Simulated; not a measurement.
{"formula": "FrCuAm2S4", "space_group": "Cmcm", "property": "magnetic ground state among collinear orders", "method": {"name": "r²SCAN+rVV10", "program": "dft", "known_error": "On compounds of Ce, Yb and the actinides in our tests, it told rightly whether a magnet has a net moment or is an antiferromagnet in 29 of 41, and gave moments to 30 of 43 that have no magnetic order."}, "notes": ["The moments are spins alone, and a site's is that within a sphere whose radius is about 0.4 of its atom's shortest bond.", "A label such as S1 counts that element's sites, in the structure's order.", "The values with spin–orbit coupling rest on a further run, with no atom moved and the spins started along c. All the others leave it out.", "The polarisation is averaged over about 0.1 eV.", "Nearly all the compounds of Am and Fr from which the hull is built are copies of like elements' compounds, so a missing competing phase is likelier than usual.", "A partly filled 5f shell has several states in r²SCAN, and a calculation can end in one that is up to 0.1 eV per atom above the lowest, with another gap and another ranking of the magnetic orders. In our tests, r²SCAN's volumes for metals with moments on americium ran from 4 to 15% too large. In our tests against measurement, r²SCAN bound trivalent americium too weakly, by about 0.8 eV for each Am atom, and tetravalent by 0.4. So it can make americium divalent where it really isn't.", "The moments on americium are the spins alone, without the orbital moment. In trivalent americium, the usual kind, the orbital moment cancels the spin, so americium may really have no moment.", "The fillings of the 5f orbitals in these states weren't compared, so some of the difference between them may not be a coupling of the spins.", "r²SCAN+rVV10 can give a metal moments that are too large, or that the real one lacks, and can choose the wrong order."], "caution": "Some of these results are doubtful; see the notes after them.", "values": {"magnetic_order": "ferromagnetic", "kind_of_order_is_decided_in_this_method": true, "net_moment_μB_per_formula_unit": 12.0, "magnetisation_T": 0.69, "site_moments_μB": {"Cu": -0.17, "Am": 5.95, "S1": -0.13, "S2": -0.12, "S3": -0.13}, "spin_polarisation_at_fermi_level_percent": 100, "whole_band_gap_of_the_insulating_spin_eV": 2.16, "with_spin_orbit": {"sizes_of_spin_moments_μB": {"Cu": 0.14, "Am": 5.72}, "net_spin_moment_μB_per_formula_unit": 11.7}, "without_it_on_the_same_k_points": {"sizes_of_spin_moments_μB": {"Cu": 0.17, "Am": 5.95}, "net_spin_moment_μB_per_formula_unit": 12.0}, "list_of_orders": [{"order": "parallel spins", "energy_meV_per_magnetic_atom": 0}, {"order": "spins opposed in none of the Am–Am pairs at 4.06 Å, all at 4.14 Å, none at 4.20 Å, none at 5.39 Å and all at 5.80 Å", "energy_meV_per_magnetic_atom": 43}, {"order": "spins opposed in none of the Am–Am pairs at 4.06 Å, none at 4.14 Å, none at 4.20 Å, all at 5.39 Å and none at 5.80 Å", "energy_meV_per_magnetic_atom": 48}, {"order": "spins opposed in none of the Am–Am pairs at 4.06 Å, none at 4.14 Å, all at 4.20 Å, none at 5.39 Å and none at 5.80 Å", "energy_meV_per_magnetic_atom": 72}, {"order": "spins opposed in none of the Am–Am pairs at 4.06 Å, all at 4.14 Å, none at 4.20 Å, all at 5.39 Å and all at 5.80 Å", "energy_meV_per_magnetic_atom": 94}]}, "structure": {"cell": {"a": 4.058, "b": 14.314, "c": 13.924}, "sites": [["Fr", "4c", 0, 0.1012, 0.25], ["Cu", "4c", 0, 0.8285, 0.25], ["Am", "8f", 0, 0.3662, 0.0565], ["S", "4a", 0, 0, 0], ["S", "4c", 0, 0.4092, 0.25], ["S", "8f", 0, 0.2548, 0.6082]], "relaxed_in": "r²SCAN+rVV10", "starting_structure": "a guess, made by putting other elements into another crystal's structure, with its cell estimated from like compounds, by learned potentials and a fit to DFT's volumes"}, "ground_state": {"method": "r²SCAN+rVV10", "program": "dft", "energy_above_hull_meV_per_atom": 0}, "notes_on_the_results": {"notes": ["By their coarse meshes of k-points, the list's energies can be several meV off.", "The pairs that S bridges at over 140° are Am–S–Cu at 5.10 Å (176°), all opposed; and Am–S–Am at 5.39 Å (154°) and 5.80 Å (180°), all parallel.", "This is the lowest state found from 13 collinear starts. The list's distances and energies, per Am, are from rougher runs with fewer k-points, on the structure relaxed from parallel spins. With the two compared states relaxed and with the full k-points, the best other state lies 38 meV per Am higher. The list leaves out further states, from +97 up.", "It is a half-metal, with its gap in the minority spin. DFT can miss strong correlation in the 5f bands of americium, so the real states at the Fermi level may be quite different.", "Spin–orbit coupling takes the ground state's density of states at the Fermi level from 0.63 to 0.82 per eV per atom. So large a change may come from a sharp peak, and is then unreliable."]}}